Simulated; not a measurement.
{"formula": "Pd3Bi", "space_group": "P6_3/mmc", "property": "relaxed structure and formation energy", "method": {"name": "r²SCAN", "program": "dft", "known_error": "On compounds other than oxides and halides in our tests, it missed measured formation enthalpies by 0.06 eV per atom and volumes by 1.6% on average. Its competing phases and elements may have used any of our builds. Put on one zero, their energies agreed within 0.13 meV per atom in nine of ten, but about one magnetic run in fifty ended in another state."}, "notes": ["A learned potential took the relaxation's first steps, and DFT finished it. No distortion of lower symmetry was looked for, except any that an order of spins or orbitals brings, so the crystal may be unstable against one.", "The values with spin–orbit coupling rest on a further run, with no atom moved. All the others leave it out. In our tests on four compounds of Pb, formation energies lay 0.12 eV per atom below measured enthalpies on average without the coupling, and 0.03 below with it.", "The hull is built from a list of measured and predicted phases of these elements, in the same method. Most of those were relaxed by a learned potential and then loosely by DFT, which in a few left the potential's cell as it was.", "In our tests the cohesive energies of 22 transition metals missed by 0.4 eV per atom on average, and a compound carries its elements' errors in proportion.", "Without spin–orbit coupling, which lowers free atoms of Tl, Pb, Bi and Po, the cohesive energy is too high.", "The states at the Fermi level are averaged over about 0.1 eV.", "The formation energy is relative to fcc Pd (ferromagnetic in r²SCAN, unlike the real metal; the moments lower that metal by about 10 meV per Pd atom) and rhombohedral Bi."], "structure": {"cell": {"a": 5.791, "c": 4.758}, "sites": [["Pd", "6h", 0.8363, 0.6726, 0.25], ["Bi", "2c", "1/3", "2/3", 0.25]], "relaxed_in": "r²SCAN", "before_relaxation": {"source": "a calculated one from the Alexandria database", "space_group": "P6_3/mmc", "cell": {"a": 5.859, "c": 4.788}, "sites": [["Pd", "6h", 0.8366, 0.6732, 0.25], ["Bi", "2c", "1/3", "2/3", 0.25]]}}, "values": {"formation_energy_eV_per_atom": -0.212, "energy_above_hull_meV_per_atom": 28, "cohesive_energy_eV_per_atom": 3.86, "band_gap_eV": 0.0, "states_at_fermi_level_per_eV_per_atom": 0.68, "unenhanced_sommerfeld_coefficient_mJ_per_K2_per_mol_of_atoms": 1.6, "density_g_per_cm3": 12.7, "volume_Å3_per_atom": 17.27, "magnetic_order": "none", "formation_energy_with_spin_orbit_eV_per_atom": -0.155, "band_gap_with_spin_orbit_eV": 0.0, "states_at_fermi_level_with_spin_orbit_per_eV_per_atom": 0.62, "dimensions_of_bonding": 3, "is_polar": false, "nearest_neighbours_Å": {"Pd–Pd": 2.84, "Pd–Bi": 2.9}, "neighbours": {"Pd": "8 Pd (2 at 2.84, 4 at 2.89 and 2 at 2.95 Å) and 4 Bi (2 at 2.90 and 2 at 2.92 Å) [anticuboctahedron]", "Bi": "12 Pd (6 at 2.90 and 6 at 2.92 Å) [anticuboctahedron]"}, "lowest_mixture_of_other_formulas": [{"formula": "Pd5Bi2", "space_group": "C2/m", "share_of_atoms": 0.7, "formation_energy_eV_per_atom": -0.256, "structure_is_from": "the Materials Project"}, {"formula": "Pd5Bi", "space_group": "C2/m", "share_of_atoms": 0.3, "formation_energy_eV_per_atom": -0.195, "structure_is_from": "Alexandria"}], "energy_above_that_mixture_meV_per_atom": 26}, "notes_on_the_results": {"notes": ["The crystal lies 28 meV per atom above another structure of this formula, one from the Materials Project in space group Pmma. That structure has a formation energy of −0.239 eV per atom and 17.3 Å³ per atom, and is listed with 16 atoms in its primitive cell. On its own mesh of k-points, that structure's gap is zero in r²SCAN. The Materials Project or the COD lists a sample in that space group.", "No lower state came from starting with parallel spins."]}, "run_times": {"relaxation_and_ground_state": ["The learned potential PET-MAD, first guess at the structure, which DFT may not use (8 atoms): 17 s on 4 vCPUs (Intel Xeon).", "r²SCAN single point, 5 runs (8 atoms): from 8 s (288 k-points, light settings) to 18 s (288 k-points, spin-polarised, light settings) on 4 vCPUs (Intel Xeon), summing to 58 s.", "r²SCAN relaxation (8 atoms, 392 k-points, 7 steps): 18 s on 4 vCPUs (Intel Xeon).", "r²SCAN relaxation (8 atoms, 891 k-points, 5 steps): 8 s on 16 vCPUs (Intel Xeon).", "r²SCAN single point with band energies (8 atoms, 392 k-points, bands at 152 k-points): 31 s on 4 vCPUs (Intel Xeon).", "r²SCAN single point with density of states (8 atoms, 150 k-points, 1,200-point k-mesh for the density of states): 14 s on 4 vCPUs (Intel Xeon).", "r²SCAN+SOC single point with density of states (8 atoms, 150 k-points, 1,200-point k-mesh for the density of states): 17 s on 16 vCPUs (Intel Xeon).", "Together these used 16 vCPU-minutes."]}}